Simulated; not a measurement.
{"formula": "ZnS", "space_group": "F-43m", "property": "a dopant's or impurity's charge states, levels and formation energy", "of": {"defect": "Rh on Zn's site"}, "series": ["Guests on Zn's site in ZnS (F-43m)", "Rh on Zn's site in different crystals"], "results": {"r²SCAN": {"method": {"name": "r²SCAN supercell at one k-point, searched from several starting structures in PBEsol, corrected for its size, and set against HSE06's band edges, with the energies of the states that are stable or nearly so from a larger supercell of 128 atoms", "program": "VASP 6.6.1 for the supercells and the alignment of the band edges, and our DFT code for the host's permittivities, gap in HSE06 and competing phases, with our own scripts for the search, the relaxations and the size correction", "known_error": "As it's run here, against 33 measured levels of 4d and 5d metals on a site (21 in Si or Ge), this method was 0.18 eV off on average, or 14% of the gap (35% at worst), and mostly too high, where guessing mid-gap is 26% off. Any that it didn't find in the gap (5) count as at its edge. That passed our mark. The tests of the method as it's run here weren't blind: the calculation, and our rules for which values count, were refined after results on those cases had been seen, though nothing was fitted to them. Formation energies were checked only for 8 interstitial 3d metals in Si, and were 0.43 eV (16%) from measured ones on average, and mostly too low.", "formation_energies": "They are VASP's, all lowered by 0.01 eV, which is our DFT code's difference from it on single points at a charge of 0, each with its own elements. That is because VASP's PAW files here are lighter."}, "values": {"host_band_gap_in_HSE06_eV": 3.38, "stable_charges": [2, 1, 0, -1], "transition_levels": [{"charges": "+2/+1", "above_valence_band_eV": 0.21, "below_conduction_band_eV": 3.16}, {"charges": "+1/0", "above_valence_band_eV": 0.72, "below_conduction_band_eV": 2.65}, {"charges": "0/-1", "above_valence_band_eV": 2.39, "below_conduction_band_eV": 0.98}], "formation_energy_with_fermi_level_at_valence_band_top_eV": {"+3": 1.15, "+2": 0.79, "+1": 1.0, "0": 1.72, "-1": 4.12, "-2": 7.62, "-3": 11.34}, "formation_energy_with_fermi_level_in_mid_gap_eV": 1.72, "growth_for_these_energies": {"favours_the_defect": "most", "chemical_potentials_from_elements_at_0_K_eV": {"Rh": -0.25, "Zn": -1.07}, "in_equilibrium_with": ["solid Rh₁₇S₁₅ from the Materials Project", "solid Rh₃S₄ from the Materials Project"]}, "unpaired_electrons": {"+2": 1, "+1": 2, "0": 3, "-1": 2}}, "bader_charges": {"method": "Bader's partition of r²SCAN's density in our DFT code, on VASP's structures and spins, in units of e. They are usually much smaller than formal charges.", "by_the_cell's_charge": {"+2": {"guest": 0.65, "atom_that_it_replaces": 0.97, "nearest_neighbours": [{"element": "S", "count": 4, "mean_charge": -0.69, "in_the_perfect_crystal": -0.97}]}, "+1": {"guest": 0.63, "atom_that_it_replaces": 0.97, "nearest_neighbours": [{"element": "S", "count": 4, "mean_charge": -0.78, "in_the_perfect_crystal": -0.97}]}, "0": {"guest": 0.6, "atom_that_it_replaces": 0.97, "nearest_neighbours": [{"element": "S", "count": 4, "mean_charge": -0.88, "in_the_perfect_crystal": -0.97}]}, "−1": {"guest": 0.35, "atom_that_it_replaces": 0.97, "nearest_neighbours": [{"element": "S", "count": 4, "mean_charge": -0.93, "in_the_perfect_crystal": -0.97}]}}}, "second_code": {"method": "Our DFT code repeated the stable states in r²SCAN as single points on VASP's structures and spins, with its own PAW files and its own energies of the elements. It then searched each for a lower electronic state, with the spin free and the atoms held. The structures, the band edges, any change in a larger supercell and any hydrogen-like estimate are taken from the first calculation, so those aren't checked.", "levels_above_valence_band": {"(+2/+1)": {"VASP_eV": 0.21, "dft_eV": 0.21, "difference_as_percent_of_the_gap": 0.0}, "(+1/0)": {"VASP_eV": 0.72, "dft_eV": 0.72, "difference_as_percent_of_the_gap": -0.2}, "(0/−1)": {"VASP_eV": 2.39, "dft_eV": 2.38, "difference_as_percent_of_the_gap": -0.4}}, "formation_energy_from_the_elements_in_mid_gap": {"VASP_eV": 2.56, "dft_eV": 2.54, "difference_as_percent": -0.5}, "search_by_charge": {"+2": "It found no state more than 0.05 eV lower.", "+1": "It found no state more than 0.05 eV lower.", "0": "It found no state more than 0.05 eV lower.", "−1": "It found no state more than 0.05 eV lower."}}}, "HSE06": {"method": {"name": "HSE06 supercell at one k-point, with the atoms relaxed from where r²SCAN left them after a search in PBEsol, and corrected for its size, with r²SCAN's changes of energy in a larger supercell of 128 atoms", "program": "Our DFT code, after the semilocal runs in VASP 6.6.1, with our own scripts for the search, the relaxations and the size correction", "known_error": "As it's run here, against 33 measured levels of 4d and 5d metals on a site (21 in Si or Ge), this method was 0.12 eV off on average, or 10% of the gap (32% at worst), and mostly too high, where guessing mid-gap is 26% off. Any that it didn't find in the gap (6) count as at its edge. That passed our mark. The tests of the method as it's run here weren't blind: the calculation, and our rules for which values count, were refined after results on those cases had been seen, though nothing was fitted to them."}, "values": {"host_band_gap_eV": 3.38, "stable_charges": [1, 0, -1], "transition_levels": [{"charges": "+1/0", "above_valence_band_eV": 0.48, "below_conduction_band_eV": 2.9}, {"charges": "0/-1", "above_valence_band_eV": 2.34, "below_conduction_band_eV": 1.04}], "capture_of_a_carrier": {"charge_before": -1, "captures": "hole", "zero_phonon_line_eV": 2.34, "relaxation_energy_eV": 0.44, "mean_phonon_energy_meV": 23, "huang_rhys_factor": 19.0, "classical_barrier_to_nonradiative_capture_eV": 2.06, "emission_peak_if_radiative_eV": 1.9, "emission_width_at_300_K_eV": 0.37}}}, "DD-RSH-CAM": {"method": {"name": "DD-RSH-CAM supercell at one k-point, with the atoms relaxed from where r²SCAN left them after a search in PBEsol, and corrected for its size, with r²SCAN's changes of energy in a larger supercell of 128 atoms", "program": "Our DFT code, after the semilocal runs in VASP 6.6.1, with our own scripts for the search, the relaxations and the size correction", "known_error": "As it's run here, against 31 measured levels of 4d and 5d metals on a site (21 in Si or Ge), this method was 0.17 eV off on average, or 13% of the gap (32% at worst), and mostly too high, where guessing mid-gap is 25% off. Any that it didn't find in the gap (6) count as at its edge. That passed our mark. It gave no value for 2 more. The tests of the method as it's run here weren't blind: the calculation, and our rules for which values count, were refined after results on those cases had been seen, though nothing was fitted to them."}, "values": {"host_band_gap_eV": 4.09, "stable_charges": [2, 1, 0, -1], "transition_levels": [{"charges": "+2/+1", "above_valence_band_eV": 0.11, "below_conduction_band_eV": 3.98}, {"charges": "+1/0", "above_valence_band_eV": 0.57, "below_conduction_band_eV": 3.52}, {"charges": "0/-1", "above_valence_band_eV": 2.86, "below_conduction_band_eV": 1.24}], "capture_of_a_carrier": {"charge_before": -1, "captures": "hole", "zero_phonon_line_eV": 2.86, "relaxation_energy_eV": 0.46, "mean_phonon_energy_meV": 24, "huang_rhys_factor": 19.4, "classical_barrier_to_nonradiative_capture_eV": 3.11, "emission_peak_if_radiative_eV": 2.39, "emission_width_at_300_K_eV": 0.38}}}}, "formation_energy_from_the_elements_in_mid_gap": {"about": "The guest comes from its element at 0 K, and any atom that it replaces returns to its own, so no compound limits their chemical potentials. The Fermi level is in the middle of HSE06's gap, and each method has its own lowest charge there. The elements have r²SCAN's structures and magnetic orders in each method, but for weak moments and moves worth under 0.05 eV, and any change that r²SCAN found in a larger supercell is added in each. Unless it's noted otherwise, the r²SCAN and rev-vdW-DF2 values are VASP's, shifted by our DFT code's difference from it on single points in r²SCAN. The HSE06 value comes from the same code and supercells as its levels, with no dispersion forces. The rev-vdW-DF2 value comes from single points in VASP on r²SCAN's structures and spins, at each charge within 0.5 eV of the lowest in r²SCAN. HSE06's and rev-vdW-DF2's formation energies haven't been checked against measurements. HSE06's value rests on elemental Rh, and a hybrid is poorly suited to a metal with partly filled d bands.", "r²SCAN": {"program": "VASP, shifted towards our DFT code", "charge": 0, "energy_eV": 2.54}, "HSE06": {"program": "our DFT code", "charge": 0, "energy_eV": 2.13, "by_charge_with_fermi_level_at_valence_band_top_eV": {"+1": 1.65, "0": 2.13, "−1": 4.47}}, "rev-vdW-DF2": {"program": "VASP, shifted towards our DFT code", "charge": 0, "energy_eV": 2.87}, "agreement": {"on_the_sign": "they agree", "spread_eV": 0.74, "spread_as_percent_of_the_mean_size": 29}}, "explaining_quantities": {"about": "These are for the first supercell, and the charges that came out stable, except those whose energy is only an estimate. Each functional relaxes from the last one's structure, and stops once it's predicted to gain under 8 meV more (16 in r²SCAN, after its first step), so distances may be a few hundredths of an Å off its own minimum, or still the last one's. One k-point can split bonds that should be equal, by as much as 6% for a soft centre in a narrow gap, and so a splitting of that size doesn't show a real distortion. A guest's move off its site may be false too. Orbitals are Kohn–Sham ones at the supercell's one k-point, which misses the band edges, and count from that functional's own valence-band top with no correction for the cell's charge, so they aren't transition levels. The nearest atoms needn't all be bonded.", "host_band_edges_on_r²SCAN's_structure_with_the_mean_potentials_aligned": {"r²SCAN": {"valence_band_top_eV": 0.0, "conduction_band_bottom_eV": 2.7}, "HSE06": {"valence_band_top_eV": -0.45, "conduction_band_bottom_eV": 2.92}}, "host_static_permittivity_in_r²SCAN_principal_values": [8.5, 8.5, 8.5], "r²SCAN": {"moments_and_shares": "within VASP's atomic spheres", "nearest_atoms_of_the_replaced_atom_Å": {"S": [2.33, 2.33, 2.34, 2.34]}, "by_charge": {"+2": {"nearest_atoms_Å": {"S": [2.28, 2.28, 2.3, 2.31]}, "guest_off_its_site_Å": 0.02, "largest_move_of_a_host_atom_Å": 0.12, "the_cell's_moment_μB": 1, "moment_on_the_guest_μB": 0.6, "highest_filled_orbital": {"eV": -0.15, "percent_on_the_guest": 41}, "lowest_empty_orbital": {"eV": 0.39, "percent_on_the_guest": 49}}, "+1": {"nearest_atoms_Å": {"S": [2.31, 2.31, 2.37, 2.37]}, "guest_off_its_site_Å": 0.03, "largest_move_of_a_host_atom_Å": 0.07, "the_cell's_moment_μB": 2, "moment_on_the_guest_μB": 1.26, "highest_filled_orbital": {"eV": 0.18, "percent_on_the_guest": 43}, "lowest_empty_orbital": {"eV": 0.56, "percent_on_the_guest": 45}}, "0": {"nearest_atoms_Å": {"S": [2.39, 2.39, 2.4, 2.4]}, "guest_off_its_site_Å": 0.02, "largest_move_of_a_host_atom_Å": 0.07, "the_cell's_moment_μB": 3, "moment_on_the_guest_μB": 1.9, "highest_filled_orbital": {"eV": 0.49, "percent_on_the_guest": 41}, "lowest_empty_orbital": {"eV": 1.73, "percent_on_the_guest": 76}}, "-1": {"nearest_atoms_Å": {"S": [2.37, 2.37, 2.45, 2.45]}, "guest_off_its_site_Å": 0.28, "largest_move_of_a_host_atom_Å": 0.21, "the_cell's_moment_μB": 2, "moment_on_the_guest_μB": 1.42, "highest_filled_orbital": {"eV": 1.66, "percent_on_the_guest": 77}, "lowest_empty_orbital": {"eV": 2.77, "percent_on_the_guest": 75}}}}, "HSE06": {"moments_and_shares": "Hirshfeld's and Voronoi's, in our DFT code", "nearest_atoms_of_the_replaced_atom_Å": {"S": [2.33, 2.33, 2.34, 2.34]}, "by_charge": {"+1": {"nearest_atoms_Å": {"S": [2.27, 2.28, 2.34, 2.35]}, "guest_off_its_site_Å": 0.02, "largest_move_of_a_host_atom_Å": 0.09, "the_cell's_moment_μB": 2, "moment_on_the_guest_μB": 1.25, "highest_filled_orbital": {"eV": 0.04, "percent_on_the_guest": 26}, "lowest_empty_orbital": {"eV": 1.24, "percent_on_the_guest": 39}}, "0": {"nearest_atoms_Å": {"S": [2.37, 2.37, 2.37, 2.38]}, "guest_off_its_site_Å": 0.03, "largest_move_of_a_host_atom_Å": 0.05, "the_cell's_moment_μB": 3, "moment_on_the_guest_μB": 1.98, "highest_filled_orbital": {"eV": 0.37, "percent_on_the_guest": 25}, "lowest_empty_orbital": {"eV": 2.65, "percent_on_the_guest": 60}}, "-1": {"nearest_atoms_Å": {"S": [2.35, 2.36, 2.43, 2.43]}, "guest_off_its_site_Å": 0.29, "largest_move_of_a_host_atom_Å": 0.2, "the_cell's_moment_μB": 2, "moment_on_the_guest_μB": 1.47, "highest_filled_orbital": {"eV": 1.5, "percent_on_the_guest": 59}, "lowest_empty_orbital": {"eV": 3.77, "percent_on_the_guest": 53}}}}, "DD-RSH-CAM": {"moments_and_shares": "Hirshfeld's and Voronoi's, in our DFT code", "nearest_atoms_of_the_replaced_atom_Å": {"S": [2.33, 2.33, 2.34, 2.34]}, "by_charge": {"+2": {"nearest_atoms_Å": {"S": [2.23, 2.23, 2.25, 2.27]}, "guest_off_its_site_Å": 0.08, "largest_move_of_a_host_atom_Å": 0.16, "the_cell's_moment_μB": 1, "moment_on_the_guest_μB": 0.66, "highest_filled_orbital": {"eV": -0.24, "percent_on_the_guest": 1}, "lowest_empty_orbital": {"eV": 1.67, "percent_on_the_guest": 38}}, "+1": {"nearest_atoms_Å": {"S": [2.27, 2.27, 2.35, 2.35]}, "guest_off_its_site_Å": 0.03, "largest_move_of_a_host_atom_Å": 0.1, "the_cell's_moment_μB": 2, "moment_on_the_guest_μB": 1.44, "highest_filled_orbital": {"eV": -0.08, "percent_on_the_guest": 19}, "lowest_empty_orbital": {"eV": 1.72, "percent_on_the_guest": 36}}, "0": {"nearest_atoms_Å": {"S": [2.37, 2.37, 2.37, 2.37]}, "guest_off_its_site_Å": 0.02, "largest_move_of_a_host_atom_Å": 0.04, "the_cell's_moment_μB": 3, "moment_on_the_guest_μB": 2.12, "highest_filled_orbital": {"eV": 0.24, "percent_on_the_guest": 17}, "lowest_empty_orbital": {"eV": 3.65, "percent_on_the_guest": 59}}, "-1": {"nearest_atoms_Å": {"S": [2.36, 2.36, 2.44, 2.44]}, "guest_off_its_site_Å": 0.3, "largest_move_of_a_host_atom_Å": 0.21, "the_cell's_moment_μB": 2, "moment_on_the_guest_μB": 1.58, "highest_filled_orbital": {"eV": 1.46, "percent_on_the_guest": 57}, "lowest_empty_orbital": {"eV": 4.84, "percent_on_the_guest": 39}}}}}, "structure": {"host": {"relaxed_in": "r²SCAN", "relaxed_by": "our DFT code", "cell": {"a": 5.39}, "sites": [["Zn", "4a", 0, 0, 0], ["S", "4c", 0.25, 0.25, 0.25]], "starting_structure": "a measured one from the Crystallography Open Database"}, "defect_in_r²SCAN": {"supercell_vectors_Å": [[-8.085, 0.0, 8.085], [0.0, 8.085, 8.085], [-8.085, 8.085, 0.0]], "the_16_nearest_atoms_from_the_guest_by_charge_Å": {"+2": [["S", -1.31, -1.32, 1.32], ["S", 1.31, -1.33, -1.31], ["S", 1.36, 1.24, 1.37], ["S", -1.38, 1.25, -1.37], ["Zn", 2.73, 2.68, -0.05], ["Zn", 0.03, 2.68, -2.74], ["Zn", -0.05, 2.69, 2.74], ["Zn", -2.74, 2.69, 0.03], ["Zn", -2.73, -2.72, -0.06], ["Zn", 2.73, 0.05, -2.74], ["Zn", -2.74, 0.05, 2.73], ["Zn", 2.73, -2.73, 0.05], ["Zn", -0.06, -2.73, -2.74], ["Zn", 0.05, -2.73, 2.74], ["Zn", 2.76, -0.09, 2.76], ["Zn", -2.76, -0.09, -2.76]], "+1": [["S", -1.32, -1.36, 1.32], ["S", 1.31, -1.37, -1.33], ["S", 1.34, 1.4, 1.36], ["S", -1.36, 1.39, -1.36], ["Zn", 2.69, 0.06, -2.71], ["Zn", -2.7, 0.06, 2.69], ["Zn", 2.7, -2.7, 0.04], ["Zn", 2.7, 0.03, 2.71], ["Zn", -2.72, -2.69, -0.06], ["Zn", 0.05, -2.7, 2.71], ["Zn", -0.07, -2.7, -2.73], ["Zn", -2.71, 0.03, -2.71], ["Zn", 2.7, 2.77, -0.02], ["Zn", -2.71, 2.76, 0.01], ["Zn", -0.03, 2.77, 2.71], ["Zn", 0.01, 2.77, -2.72]], "0": [["S", 1.39, -1.37, -1.39], ["S", -1.39, -1.37, 1.39], ["S", 1.38, 1.4, 1.38], ["S", -1.38, 1.4, -1.38], ["Zn", 2.71, -2.68, 0.0], ["Zn", 0.0, -2.68, 2.71], ["Zn", -2.71, -2.68, -0.01], ["Zn", -0.01, -2.68, -2.71], ["Zn", 2.7, 0.02, 2.7], ["Zn", 2.7, 0.03, -2.71], ["Zn", -2.71, 0.03, 2.7], ["Zn", -2.71, 0.02, -2.71], ["Zn", 2.7, 2.73, -0.01], ["Zn", -0.01, 2.73, 2.7], ["Zn", 0.0, 2.73, -2.7], ["Zn", -2.7, 2.73, 0.0]], "-1": [["S", 1.49, 1.08, 1.49], ["S", -1.49, 1.1, -1.49], ["S", 1.33, -1.58, -1.31], ["S", -1.31, -1.58, 1.33], ["Zn", -2.71, 2.4, -0.04], ["Zn", -0.04, 2.4, -2.71], ["Zn", 2.72, 2.39, 0.05], ["Zn", 0.05, 2.39, 2.72], ["Zn", -2.67, -0.3, 2.68], ["Zn", 2.68, -0.3, -2.67], ["Zn", -2.74, -0.31, -2.74], ["Zn", 2.75, -0.31, 2.75], ["Zn", -2.65, -2.93, 0.03], ["Zn", 0.03, -2.93, -2.65], ["Zn", 2.66, -2.93, -0.02], ["Zn", -0.02, -2.93, 2.67]]}}}, "notes": {"on all the methods": ["Charges from +3 to −3 were calculated, in a supercell of 54 atoms whose images lie 11.4 Å apart. There, at one mean-value k-point, away from Γ, VASP relaxed 80 defect structures with PBEsol, and then, with r²SCAN, the best at each charge that the defect held. A relaxation stops, often at its first step in the second functional, once it is predicted to gain under 4 meV more in the first or 8 meV in the second (16 after its first step), and that gain is counted. One that runs out of steps may have up to 50 meV left. The size correction (after Kumagai and Oba) uses a static permittivity of 8.5. Of the structures in PBEsol, 44 began from random distortions, at charges of +3, +2, +1, 0, −1, −2 and −3. Where PBEsol left other forms near the best there, the lowest few were relaxed in r²SCAN too. Last, six in PBEsol began from the best structure of a nearby charge. That stage found no clearly lower state that is counted.", "Only the nearest neighbours are listed, so longer bonds may be left out.", "Every value leaves out spin–orbit coupling, which in r²SCAN narrows the host's gap by 0.02 eV (1%).", "The host was relaxed with its symmetry kept. On a coarser k-mesh that both codes took, VASP's gap with the supercell's PAW files differs from our DFT code's in HSE06 by −0.023 eV (−0.7%), and in DD-RSH-CAM by −0.018 eV (−0.4%).", "DD-RSH-CAM's share of exact exchange comes from the electronic permittivity in r²SCAN, and wasn't made self-consistent. Fitted to the screening in the random-phase approximation on r²SCAN's bands, its inverse range is 1.30 Å⁻¹.", "The search can still miss a lower structure. In 91 settled defects of a random sample, twelve further random starting structures at each charge that they held lowered the least energy at some Fermi level by over 0.1 eV in 11, in r²SCAN's first supercell. The median of those falls was 0.4 eV (17% of the gap), and the largest 1.9 eV. Counting unstable charges too, 27 of 424 states fell by over 0.1 eV. This record's values include no such further random structures.", "To scale any error here, 0.1 eV is 3% of this crystal's gap in HSE06. The tests and other runs of ours that the methods' notes cite mostly used earlier builds of the programs."], "on r²SCAN": ["Aligned by the mean electrostatic potential, HSE06's valence-band top lies 0.45 eV below r²SCAN's, and its conduction-band bottom 0.22 eV above r²SCAN's, whose gap is 2.70 eV with the supercell's settings. Unless it is said below, a deep level stays put while those edges move, so its depth changes by that edge's shift.", "With r²SCAN, VASP also relaxed the states that are stable or nearly so in a larger supercell, of 128 atoms whose images lie 15.2 Å apart, and corrected them likewise. That changed their energies by +0.08 eV at +2, +0.08 eV at +1, +0.01 eV at 0, +0.06 eV at −1 and +0.12 eV at −2. The results include those changes, while the structures and the relaxation that follows a capture are the first cell's. Any other charge takes the change of the nearest one that was repeated.", "At a charge of +1, with two unpaired electrons and 73% of the atoms' spin on one Rh, it has 4 S at 2.31 to 2.37 Å, where Zn had 4 S at 2.33 Å. At a charge of 0, with three unpaired electrons and 75% of the atoms' spin on one Rh, it has 4 S at 2.40 Å, where Zn had 4 S at 2.33 Å. At a charge of +2, with one unpaired electron and 69% of the atoms' spin on one Rh, it has 4 S at 2.28 to 2.31 Å, where Zn had 4 S at 2.33 Å. At a charge of −1, with two unpaired electrons and 83% of the atoms' spin on one Rh, it has 4 S at 2.37 to 2.45 Å, where Zn had 4 S at 2.33 Å, and lies 0.3 Å off the site.", "At a charge of −3 it or the atoms near it can rearrange, but the best such structure that was found misses being stable by 0.47 eV where it comes nearest: it has 4 S at 2.31 to 2.57 Å and 2 Zn at 2.46 Å, where Zn had 4 S at 2.33 Å, and lies 0.6 Å off the site, and 2 Zn atoms have moved 1.0 Å towards the defect's site.", "Of that relaxation, 0.13 eV is the correction for the cell's size, mostly for the ions' polarisation beyond it. The motion and its forces are only those within the cell. By the forces that set off that motion, the phonons' mean energy is 25 meV, and so the Huang–Rhys factor is 17. That makes the band 0.24 eV wide at half its height in the cold, and 0.36 eV at 300 K. The two states' parabolas cross 2.3 eV up, which is the classical barrier to capture without light. Any error in HSE06's gap passes into these energies. Stiff modes rule the phonons' mean energy, so the Huang–Rhys factor is a lower bound. This isn't the light of a transition within Rh's own d or f shells, which wasn't calculated. In our tests of an earlier version of this method in GaN, emission peaks were 0.15 to 0.9 eV too low, or 4 to 26% of its gap.", "Where Rh has a partly filled d or f shell, its levels are less sure, since r²SCAN misplaces such a shell. That near the valence-band top, and at so high a charge, (+2/+1) may not lie in the gap at all, given the error of the correction for the cell's size.", "At a charge of +3, where it isn't stable, the last carriers may be the band's own, which only so small a cell holds near the defect. The size correction reaches 1.9 eV in the first supercell, so the energy at a charge of +3 is less sure. The level (+2/+1) lies inside r²SCAN's own valence band, and would leave the gap if it moved with that edge to HSE06's. HSE06 often makes so wide a gap too narrow, by a few tenths of an eV or, in the widest, by over 2 eV, so levels may lie further from one edge or both than is given, and one just inside the true gap may be missed. The edges' error also passes into the formation energies of charged states, and of those with a shallow or localised carrier.", "The chemical potentials rest on energies at 0 K in r²SCAN, by our DFT code, of the elements, the host and any competing phases, each relaxed within its symmetry and searched for lower magnetic states in small cells. Those phases were picked from lists of known and predicted crystals by earlier calculations and learned potentials' estimates, so one may have been missed. Unmeasured cells that seem to be only the host with a little of the guest weren't counted."], "on HSE06": ["Our DFT code then relaxed the perfect cell and seven of the defect's structures in HSE06, on the same lattice. The perfect cell's atoms hardly moved. The valence-band top is the perfect cell's highest level, moved by HSE06's step from its k-point to the true top, and the gap of 3.4 eV is HSE06's by our DFT code.", "At each structure's end our DFT code searched for a lower electronic state, with the net spin free. The atoms were held in that search, so it can miss a state that is lower only once they have moved. For the states that count it found none more than 0.03 eV lower.", "With r²SCAN, VASP also relaxed the states that are stable or nearly so in a larger supercell, of 128 atoms whose images lie 15.2 Å apart, and corrected them likewise. That changed their energies by +0.08 eV at +2, +0.08 eV at +1, +0.01 eV at 0, +0.06 eV at −1 and +0.12 eV at −2. HSE06 wasn't run in that cell, and its energies at those charges are given the same changes. Any other charge takes the change of the nearest one that was repeated.", "At a charge of +1, with two unpaired electrons and 61% of the atoms' spin on one Rh, it has 4 S at 2.27 to 2.35 Å, where Zn had 4 S at 2.33 Å. At a charge of 0, with three unpaired electrons and 66% of the atoms' spin on one Rh, it has 4 S at 2.37 Å, where Zn had 4 S at 2.33 Å. At a charge of −1, with two unpaired electrons and 74% of the atoms' spin on one Rh, it has 4 S at 2.35 to 2.43 Å, where Zn had 4 S at 2.33 Å, and lies 0.3 Å off the site.", "The defect's own relaxation in HSE06 gained 0.07 eV at +3, 0.04 eV at +2, 0.03 eV at +1, 0.01 eV at 0, 0.01 eV at −1, 0.02 eV at −2 and 0.01 eV at −3.", "The atoms then move, by 4.2 amu^½ Å in mass-weighted distance, and give 0.44 eV to phonons, so the emission peaks at 1.90 eV. Of that relaxation, 0.13 eV is the correction for the cell's size, mostly for the ions' polarisation beyond it. The motion and its forces are only those within the cell. By the forces that set off that motion, the phonons' mean energy is 23 meV, and so the Huang–Rhys factor is 19. That makes the band 0.24 eV wide at half its height in the cold, and 0.37 eV at 300 K. The two states' parabolas cross 2.1 eV up, which is the classical barrier to capture without light. Any error in HSE06's gap passes into these energies. Stiff modes rule the phonons' mean energy, so the Huang–Rhys factor is a lower bound. This isn't the light of a transition within Rh's own d or f shells, which wasn't calculated. This hybrid's light, as it's calculated here, wasn't checked against measurement.", "Where Rh has a partly filled d or f shell, its levels are less sure, since its starting structures and spins come from semilocal functionals, and a hybrid too can misplace such a shell.", "HSE06 often makes so wide a gap too narrow, by a few tenths of an eV or, in the widest, by over 2 eV, so levels may lie further from one edge or both than is given, and one just inside the true gap may be missed."], "on DD-RSH-CAM": ["Our DFT code then relaxed the perfect cell and seven of the defect's structures in DD-RSH-CAM, on the same lattice. The perfect cell's atoms hardly moved. The valence-band top is the perfect cell's highest level, moved by DD-RSH-CAM's step from its k-point to the true top, and the gap of 4.1 eV is DD-RSH-CAM's by our DFT code. DD-RSH-CAM's share of exact exchange falls from 100% at short range to 18% at long range, which is the inverse of the crystal's electronic permittivity, and is half way between at 0.4 Å.", "At each structure's end our DFT code searched for a lower electronic state, with the net spin free. The atoms were held in that search, so it can miss a state that is lower only once they have moved. For the states that count it found none more than 0.03 eV lower.", "With r²SCAN, VASP also relaxed the states that are stable or nearly so in a larger supercell, of 128 atoms whose images lie 15.2 Å apart, and corrected them likewise. That changed their energies by +0.08 eV at +2, +0.08 eV at +1, +0.01 eV at 0, +0.06 eV at −1 and +0.12 eV at −2. DD-RSH-CAM wasn't run in that cell, and its energies at those charges are given the same changes. Any other charge takes the change of the nearest one that was repeated.", "As the Fermi level rises through the gap, the defect's charge goes from +2 to +1, then 0, then −1. (+2/+1) lies 0.11 eV above the valence-band top and 3.98 eV below the conduction-band bottom. (+1/0) lies 0.57 eV above the valence-band top and 3.52 eV below the conduction-band bottom. (0/−1) lies 2.86 eV above the valence-band top and 1.24 eV below the conduction-band bottom.", "That puts (+2/+1) 3.17 eV, (+1/0) 2.65 eV and (0/−1) 0.99 eV below HSE06's conduction-band bottom.", "At a charge of +1, with two unpaired electrons and 70% of the atoms' spin on one Rh, it has 4 S at 2.27 to 2.35 Å, where Zn had 4 S at 2.33 Å. At a charge of +2, with one unpaired electron and 65% of the atoms' spin on one Rh, it has 4 S at 2.23 to 2.27 Å, where Zn had 4 S at 2.33 Å. At a charge of 0, with three unpaired electrons and 71% of the atoms' spin on one Rh, it has 4 S at 2.37 Å, where Zn had 4 S at 2.33 Å. At a charge of −1, with two unpaired electrons and 79% of the atoms' spin on one Rh, it has 4 S at 2.36 to 2.44 Å, where Zn had 4 S at 2.33 Å, and lies 0.3 Å off the site.", "The defect's own relaxation in DD-RSH-CAM gained 0.14 eV at +3, 0.08 eV at +2, 0.03 eV at +1, 0.01 eV at 0, 0.01 eV at −1, 0.03 eV at −2 and 0.05 eV at −3.", "At a charge of −1 the defect can capture a hole from the valence-band top, which frees 2.86 eV. Of that relaxation, 0.13 eV is the correction for the cell's size, mostly for the ions' polarisation beyond it. The motion and its forces are only those within the cell. By the forces that set off that motion, the phonons' mean energy is 24 meV, and so the Huang–Rhys factor is 19. That makes the band 0.25 eV wide at half its height in the cold, and 0.38 eV at 300 K. The two states' parabolas cross 3.1 eV up, which is the classical barrier to capture without light. Any error in DD-RSH-CAM's gap passes into these energies. Stiff modes rule the phonons' mean energy, so the Huang–Rhys factor is a lower bound. This isn't the light of a transition within Rh's own d or f shells, which wasn't calculated. This hybrid's light, as it's calculated here, wasn't checked against measurement.", "Where Rh has a partly filled d or f shell, its levels are less sure, since its starting structures and spins come from semilocal functionals, and a hybrid too can misplace such a shell. That near the valence-band top, and at so high a charge, (+2/+1) may not lie in the gap at all, given the error of the correction for the cell's size."]}, "run_times": ["HSE06 single point, with a search for lower states, in our DFT code, 2 runs (54 atoms): 117 to 191 s each on 8 vCPUs (AMD EPYC).", "HSE06 relaxation, with a search for lower states, in our DFT code, 8 runs (54 atoms): 139 to 608 s each on 8 vCPUs (AMD EPYC, Intel Xeon).", "HSE06 band edges of the host in our DFT code (2 atoms): 5 s on 16 vCPUs (AMD EPYC).", "DD-RSH-CAM single point, with a search for lower states, in our DFT code, 2 runs (54 atoms): 322 to 439 s each on 8 vCPUs (AMD EPYC, Intel Xeon).", "DD-RSH-CAM relaxation, with a search for lower states, in our DFT code, 8 runs (54 atoms): 151 to 747 s each on 8 vCPUs (AMD EPYC).", "DD-RSH-CAM band edges of the host in our DFT code (2 atoms): 7 s on 16 vCPUs (AMD EPYC).", "HSE06 single point of a reference in our DFT code, 2 runs (1 to 2 atoms): 16 to 20 s each on 8 vCPUs (AMD EPYC).", "r²SCAN single point, with a search for lower states, in our DFT code, 5 runs (54 atoms): 48 to 97 s each on 8 vCPUs (AMD EPYC, Intel Xeon).", "r²SCAN single point of a reference in our DFT code, 2 runs (1 to 2 atoms): 4 to 5 s each on 8 vCPUs (AMD EPYC)."]}